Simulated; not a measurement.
{"formula": "Ag2CrO4", "space_group": "Pnma", "property": "relaxed structure and ground state", "method": {"name": "LDA", "program": "dft", "in_general": "The crystal is relaxed with density functional theory in a plane-wave PAW code, using LDA, the local density approximation, with spin. DFT starts from a learned potential's guess (PET-MAD or PET-OMat) where that lies near the starting structure, and from the starting structure too where the guess goes far. A few collinear magnetic orders are tried wherever a moment survives, and the relaxation keeps the starting symmetry unless such an order lowers it. All this is at 0 K, for perfectly ordered crystals, without zero-point energy, spin–orbit coupling, a Hubbard U or long-range dispersion forces.", "caveats": ["Its PAW files were made for PBE, and in tests two programs' LDA formation energies typically differed by 0.01 eV per atom, and by 0.02 in oxides."]}, "values": {"volume_Å3_per_atom": 12.61, "density_g_per_cm3": 6.24, "formation_energy_eV_per_atom": -1.235, "band_gap_eV": 0.97, "least_direct_gap_eV": 1.12, "magnetic_order": "none"}, "structure": {"cell": {"a": 9.698, "b": 6.764, "c": 5.384}, "sites": [["Ag", "4a", 0, 0, 0], ["Ag", "4c", 0.1371, 0.25, 0.513], ["Cr", "4c", 0.3176, 0.25, 0.0263], ["O", "4c", 0.1484, 0.25, 0.0895], ["O", "4c", 0.3493, 0.25, 0.7255], ["O", "8d", 0.1125, 0.5511, 0.6535]], "relaxed_in": "LDA", "starting_structure": "a measured one from the Crystallography Open Database", "before_relaxation": {"space_group": "Pnma", "cell": {"a": 10.063, "b": 7.029, "c": 5.54}, "sites": [["Ag", "4a", 0, 0, 0], ["Ag", "4c", 0.134, 0.25, 0.4967], ["Cr", "4c", 0.3161, 0.25, 0.0161], ["O", "4c", 0.1506, 0.25, 0.0677], ["O", "4c", 0.3502, 0.25, 0.7211], ["O", "8d", 0.1155, 0.5647, 0.6417]]}}, "measured": ["Measured at an unlisted temperature: a = 10.063 Å, b = 7.029 Å and c = 5.540 Å (Hackert and Jacobson, Journal of Solid State Chemistry, 1971; COD 1509782). The relaxed volume is 9.9% smaller. In the measured cell, the relaxed fractional coordinates put every atom within 0.13 Å of its measured place."], "notes_on_the_results": {"notes": ["Relaxed Ag₂CrO₄: space group Pnma, 28 atoms in the primitive cell, 12.61 Å³ per atom, 6.24 g/cm³", "Neighbours: Ag1 has 6 O (2 at 2.19, 2 at 2.27 and 2 at 2.54 Å) [AgO₆ octahedron, uneven bonds]. Ag2 has 6 O (4 at 2.19 to 2.35 and 2 at 2.91 Å) [2 more O at 3.11 to 3.13 Å]. Cr has 4 O (3 at 1.65 and 1 at 1.68 Å) [CrO₄ tetrahedron]. O1 has 1 Cr at 1.68 Å and 3 Ag (2 at 2.27 and 1 at 2.28 Å). O2 has 1 Cr at 1.65 Å and 3 Ag (1 at 2.35 and 2 at 2.54 Å). O3 has 1 Cr at 1.65 Å and 3 Ag (2 at 2.19 and 1 at 2.91 Å). The shortest Ag–Cr distance is 3.11 Å and Ag–Ag 3.38 Å.", "DFT ends in this structure both from the starting structure and from a learned potential's guess.", "Formation energy: −1.235 eV per atom, from fcc Ag (space group Fm-3m), bcc Cr (space group Im-3m) and O₂ molecules.", "Magnetism: no moments. No lower state came from starting with parallel or opposed spins.", "Band gap (LDA): 0.97 eV, indirect, from Γ to the zone-boundary point k = (0, 0.5, 0.5). The least direct gap is 1.12 eV, at a point near k = (0, 0, 0.2). Here k is in the reciprocal axes of the conventional cell."]}, "run_times": {"this_calculation": ["The learned potential PET-OMat, first guess at the structure, which DFT may not use (28 atoms): 11 s on 4 vCPUs (AMD EPYC).", "LDA single point, 7 runs (28 atoms): from 18 s (36 k-points, light settings) to 54 s (36 k-points, spin-polarised, light settings) on 4 vCPUs, summing to 4.3 min.", "LDA relaxation, 2 runs (28 atoms): 15 s (18 k-points, 6 steps) and 20 s (24 k-points, 8 steps) on 4 vCPUs (AMD EPYC).", "LDA relaxation (28 atoms, 48 k-points, 2 steps): 4 s on 16 vCPUs (AMD EPYC).", "LDA single point with band energies (28 atoms, 72 k-points, bands at 93 k-points): 13 s on 16 vCPUs (AMD EPYC).", "LDA single point with band energies (28 atoms, 72 k-points, bands at 16 k-points): 28 s on 4 vCPUs (Intel Xeon).", "Together these used 27 vCPU-minutes."]}}